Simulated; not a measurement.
{"material": "amorphous SiO₂/largely crystalline HfO₂ with an oxide layer of 75% P and 25% Nd", "family": "dipole layers between amorphous silica and largely crystalline hafnia", "design": {"dopant": "P", "codopant": "Nd", "share": 25}, "added_cations_1e14_per_cm2": {"Nd": 1.81, "P": 5.44}, "method": "Learned potentials made this structure. NEP89 quenched the two films, and PET-MAD relaxed them, and then, with every mass set to 25 u, melted the middle of the stack at 5000 K, held it at 3200 K for 4.5 ps, cooled it to 1400 K in 9 ps and then to 100 K, and relaxed it. r²SCAN in our DFT code at 500 eV (PAW, Γ point, dipole correction) then relaxed it for up to 12 steps, towards 0.12 eV/Å. Atoms tagged 0 stayed where the potentials put them, and those tagged 2 moved as one body. The undoped stacks' and crystalline oxides' values were calculated beforehand in our DFT code, with the same PAW files. A threshold shift is the vacuum step of a blank, which is the same stack with a layer of HfO₂, less this stack's. The learned potential is poor for open 4f shells, so it melted La in place of Nd, and only the DFT relaxation tells the two apart. There Nd is trivalent, with its 4f electrons held in the core, so their levels are left out of the gap. In trials with P alone, no chain of bonds joined the silica to the hafnia in 3 of 16 cells. The shift of such a cell is that of two separate faces with the oxide between them, and not of a bonded gate stack.", "check_against_measurements": "This method missed its check: for six elements, differences between mean shifts were 0.32 V off, where 0.25 was allowed and predicting no change gives 0.44. That supports a large change's direction, and not its size. The other quantities are unchecked. No measured shift was compared for Nd. No measured shift was compared for P.", "limits": "There is no silicon channel, gate metal or fixed charge, and the layer was put at the interface by hand. The potentials have no explicit long-range electrostatics. PET-MAD's energies favour large dipoles more than r²SCAN's do, so it probably exaggerates differences between layers. The slab's free faces can set its gap. The melt's height is fixed by an assumed volume for each oxide, which the added thickness mostly repeats.", "note": "This is one small glass. Its step scatters from glass to glass by 0.6 to 1.2 V, depending on the layer, so only the mean of many is a prediction. A state's shares are as our DFT code divides it among the atoms, and another division would give other shares.", "caution": "Some of these results are doubtful; see the notes after them.", "zero_of_the_shifts": "The blank only adds HfO₂ to HfO₂, which should shift nothing, yet its vacuum step lies 0.26 ± 0.05 V from that of the stack with no layer, for an unknown cause. So the zero of these shifts is unsure by about that much, and those from the blank were mostly more negative than the measured ones.", "threshold_shift_of_all_cells_V": {"mean": -0.706, "standard_error": 0.099, "cells": 126, "mean_from_the_stack_with_no_layer": -0.432}, "r2SCAN": {"vacuum_step_hafnia_less_silica_eV": -0.93, "slab_gap_eV": 4.092, "highest_filled_state_shares": {"O": 0.95, "Si": 0.0, "Hf": 0.04, "Nd": 0.0, "P": 0.01}, "lowest_empty_state_shares": {"O": 0.39, "Si": 0.0, "Hf": 0.61, "Nd": 0.0, "P": 0.0}, "threshold_shift_V": -0.928, "largest_force_left_eV_per_angstrom": 0.108, "dopants": {"Nd": {"effective_coordination_number": 5.47, "oxygen_bond_angstrom": 2.375, "share_of_its_oxygens_on_Si": 0.09, "share_of_its_oxygens_on_Hf": 0.55}, "P": {"effective_coordination_number": 3.92, "oxygen_bond_angstrom": 1.546, "share_of_its_oxygens_on_Si": 0.0, "share_of_its_oxygens_on_Hf": 0.78}}, "Si_O_Si_bridges": 48, "oxygens_on_one_Si": 0, "O_O_bonds": 0}, "structure_from_the_learned_potentials": {"cell_angstrom": [10.5, 10.5, 30.0], "elements": "O O Si O Si O O O O O Si Si O O O O O O O Si O O Si O O O O O Si O O O O Si O Si O Si O O Si O O O Si O O O Si O Si Si Si Si Si O O O O O O O O O Si Si Si Si O Si O Si Hf O O O Hf Hf O O O O O O Hf Hf O O O O O O O O O O O O O O O Hf Hf O O Hf Hf O O Hf Hf O O O Hf O O Hf Hf Hf O Hf O O O O O Hf O O Hf Hf O Hf O O O O Hf Hf O O Hf Hf O O Nd O O P O O O P O O O O O P O O P P O Nd O O O P", "tags": "00010011011110000011101100110101000001010110010010111111110011111000000011221221212122212111122122222211211112222122112211212112221121111212111211111111111111111111111111", "positions_angstrom": [[3.497, 2.172, 6.161], [4.709, 10.22, 8.488], [0.591, 2.062, 8.523], [7.409, 2.551, 9.293], [2.102, 1.363, 6.171], [1.678, 7.81, 5.063], [0.668, 2.06, 10.129], [3.806, 3.724, 12.076], [9.574, 1.588, 8.179], [8.586, 0.416, 10.36], [7.05, 4.088, 9.64], [9.674, 5.166, 11.186], [5.89, 4.256, 10.754], [1.025, 2.388, 5.506], [9.637, 4.157, 6.254], [4.038, 8.484, 5.715], [7.383, 0.137, 8.13], [5.687, 0.768, 6.321], [4.965, 7.928, 10.487], [4.582, 4.963, 11.388], [10.474, 5.95, 10.002], [10.448, 8.305, 8.796], [4.64, 1.022, 9.48], [8.348, 4.649, 10.41], [1.365, 6.654, 7.444], [8.922, 6.267, 7.874], [8.4, 7.599, 10.143], [2.356, 7.846, 9.714], [2.509, 8.99, 5.821], [9.143, 9.151, 12.217], [2.26, 10.498, 5.296], [3.413, 1.558, 10.402], [4.19, 7.248, 8.092], [8.236, 1.189, 8.998], [9.948, 6.637, 5.528], [6.011, 10.142, 7.462], [7.526, 5.428, 5.834], [3.817, 7.156, 9.636], [5.747, 3.474, 6.236], [5.074, 9.227, 12.676], [4.978, 2.168, 6.775], [9.303, 6.358, 12.26], [10.434, 3.904, 11.856], [4.911, 2.234, 8.418], [9.001, 5.64, 6.382], [7.014, 7.65, 12.323], [5.216, 6.1, 6.196], [1.629, 1.094, 7.719], [0.412, 2.345, 11.704], [0.963, 3.523, 7.883], [5.448, 7.716, 12.017], [9.544, 7.01, 9.153], [5.669, 0.24, 12.22], [3.384, 2.168, 11.925], [8.52, 7.711, 11.765], [3.726, 5.63, 10.18], [1.478, 0.369, 14.636], [1.852, 2.097, 12.427], [6.573, 4.87, 8.288], [2.074, 9.091, 7.374], [7.222, 0.428, 12.656], [5.714, 0.576, 10.633], [9.827, 1.322, 12.372], [4.429, 1.196, 12.807], [8.704, 0.21, 11.952], [6.244, 4.941, 6.682], [4.938, 7.596, 6.724], [1.471, 7.997, 8.369], [6.199, 8.6, 6.996], [1.042, 6.544, 5.844], [1.518, 5.007, 5.561], [0.704, 3.779, 6.28], [9.644, 8.817, 20.8], [4.686, 2.541, 21.208], [6.354, 6.486, 23.122], [9.854, 3.963, 22.932], [6.353, 3.637, 20.712], [8.104, 5.371, 23.414], [8.1, 9.25, 24.868], [9.767, 1.86, 19.382], [6.354, 3.962, 22.93], [9.17, 7.828, 16.459], [2.854, 6.486, 23.123], [0.314, 2.478, 15.531], [4.604, 5.372, 23.414], [1.102, 0.123, 23.4], [8.107, 6.811, 24.934], [6.285, 2.162, 19.252], [9.853, 1.243, 23.114], [3.126, 9.907, 19.324], [8.031, 2.582, 21.067], [5.915, 2.35, 16.288], [4.608, 5.228, 21.216], [4.601, 9.251, 24.872], [4.604, 6.81, 24.937], [1.242, 4.908, 21.143], [6.351, 9.214, 22.918], [4.602, 3.997, 24.883], [9.854, 6.488, 23.112], [4.602, 1.555, 24.928], [9.854, 9.217, 22.916], [6.355, 7.961, 24.504], [1.717, 4.097, 16.253], [3.646, 4.586, 16.415], [2.854, 9.212, 22.918], [10.065, 3.115, 20.987], [7.97, 0.96, 19.633], [8.049, 5.235, 21.252], [2.642, 2.3, 16.651], [1.103, 5.371, 23.413], [9.854, 7.959, 24.499], [1.104, 3.997, 24.885], [1.103, 1.555, 24.931], [3.319, 2.264, 19.15], [2.854, 7.96, 24.505], [2.853, 1.238, 23.112], [2.059, 5.587, 14.658], [4.721, 0.791, 19.712], [9.854, 2.704, 24.512], [6.353, 2.704, 24.51], [0.711, 7.606, 15.185], [4.293, 3.098, 17.397], [8.102, 3.997, 24.886], [1.39, 2.332, 20.967], [2.852, 3.962, 22.929], [4.607, 10.286, 21.386], [5.631, 6.894, 19.472], [4.602, 0.122, 23.398], [1.099, 6.81, 24.934], [6.353, 1.238, 23.116], [9.076, 9.793, 16.88], [2.965, 3.539, 20.791], [8.103, 1.555, 24.932], [2.676, 8.734, 20.879], [1.029, 10.138, 21.202], [9.298, 9.762, 18.891], [0.913, 7.678, 20.551], [1.102, 9.25, 24.87], [0.904, 5.967, 19.344], [8.103, 0.125, 23.399], [6.381, 10.017, 19.558], [3.057, 6.516, 19.553], [6.09, 8.556, 20.926], [2.853, 2.704, 24.508], [10.334, 5.472, 16.261], [9.439, 0.33, 15.088], [1.352, 0.904, 18.966], [3.137, 7.701, 15.788], [4.342, 7.783, 21.407], [4.48, 5.968, 19.777], [2.505, 7.888, 13.458], [8.404, 10.494, 21.292], [5.767, 10.467, 15.317], [0.328, 0.962, 15.424], [7.407, 0.457, 17.189], [9.194, 6.742, 19.378], [0.777, 7.283, 17.698], [7.95, 7.926, 21.204], [4.891, 6.221, 12.421], [8.479, 5.443, 19.764], [7.306, 4.816, 19.048], [4.577, 4.555, 19.057], [10.471, 6.961, 16.433], [2.212, 7.091, 14.718], [4.844, 0.578, 17.544], [3.499, 9.761, 14.772], [9.748, 4.514, 19.556], [1.584, 4.438, 18.229], [0.4, 0.25, 16.887], [5.999, 0.834, 16.541]]}, "structure_after_r2SCAN": {"cell_angstrom": [10.5, 10.5, 30.0], "elements": "O O Si O Si O O O O O Si Si O O O O O O O Si O O Si O O O O O Si O O O O Si O Si O Si O O Si O O O Si O O O Si O Si Si Si Si Si O O O O O O O O O Si Si Si Si O Si O Si Hf O O O Hf Hf O O O O O O Hf Hf O O O O O O O O O O O O O O O Hf Hf O O Hf Hf O O Hf Hf O O O Hf O O Hf Hf Hf O Hf O O O O O Hf O O Hf Hf O Hf O O O O Hf Hf O O Hf Hf O O Nd O O P O O O P O O O O O P O O P P O Nd O O O P", "tags": "00010011011110000011101100110101000001010110010010111111110011111000000011221221212122212111122122222211211112222122112211212112221121111212111211111111111111111111111111", "positions_angstrom": [[3.497, 2.172, 6.161], [4.709, 10.22, 8.488], [0.591, 2.062, 8.523], [7.41, 2.55, 9.289], [2.102, 1.363, 6.171], [1.678, 7.81, 5.063], [0.67, 2.072, 10.126], [3.796, 3.717, 12.064], [9.574, 1.588, 8.179], [8.576, 0.416, 10.358], [7.049, 4.084, 9.64], [9.665, 5.172, 11.188], [5.876, 4.234, 10.737], [1.025, 2.388, 5.506], [9.637, 4.157, 6.254], [4.038, 8.484, 5.715], [7.383, 0.137, 8.13], [5.687, 0.768, 6.321], [4.966, 7.919, 10.477], [4.58, 4.954, 11.382], [10.463, 5.952, 10.0], [10.448, 8.305, 8.796], [4.64, 1.021, 9.482], [8.339, 4.658, 10.41], [1.365, 6.654, 7.444], [8.922, 6.267, 7.874], [8.389, 7.598, 10.136], [2.357, 7.846, 9.71], [2.509, 8.99, 5.821], [9.156, 9.16, 12.197], [2.26, 10.498, 5.296], [3.407, 1.556, 10.395], [4.19, 7.248, 8.092], [8.236, 1.189, 8.998], [9.948, 6.637, 5.528], [6.011, 10.142, 7.462], [7.526, 5.428, 5.834], [3.814, 7.15, 9.635], [5.747, 3.474, 6.236], [5.047, 9.223, 12.654], [4.978, 2.168, 6.775], [9.29, 6.366, 12.256], [10.431, 3.912, 11.851], [4.911, 2.234, 8.418], [9.001, 5.64, 6.382], [7.013, 7.692, 12.311], [5.216, 6.1, 6.196], [1.629, 1.094, 7.719], [0.405, 2.355, 11.701], [0.963, 3.523, 7.883], [5.447, 7.71, 12.006], [9.538, 7.014, 9.155], [5.66, 0.24, 12.226], [3.373, 2.163, 11.921], [8.52, 7.724, 11.76], [3.722, 5.626, 10.176], [1.523, 0.25, 14.634], [1.842, 2.092, 12.423], [6.573, 4.87, 8.288], [2.074, 9.091, 7.374], [7.215, 0.423, 12.652], [5.705, 0.569, 10.636], [9.812, 1.339, 12.357], [4.415, 1.192, 12.8], [8.7, 0.214, 11.95], [6.244, 4.941, 6.682], [4.938, 7.596, 6.724], [1.471, 7.997, 8.369], [6.199, 8.6, 6.996], [1.042, 6.544, 5.844], [1.518, 5.007, 5.561], [0.704, 3.779, 6.28], [9.587, 8.691, 20.689], [4.631, 2.401, 21.103], [6.302, 6.327, 23.015], [9.802, 3.804, 22.825], [6.298, 3.499, 20.605], [8.052, 5.212, 23.307], [8.047, 9.091, 24.761], [9.73, 1.72, 19.3], [6.302, 3.803, 22.823], [9.201, 7.774, 16.305], [2.801, 6.326, 23.016], [0.317, 2.396, 15.354], [4.551, 5.213, 23.307], [1.05, -0.036, 23.293], [8.055, 6.652, 24.827], [6.227, 2.033, 19.144], [9.801, 1.084, 23.007], [3.071, 9.762, 19.219], [7.974, 2.449, 20.961], [5.862, 2.24, 16.161], [4.571, 5.087, 21.122], [4.549, 9.092, 24.765], [4.552, 6.651, 24.83], [1.169, 4.756, 21.031], [6.299, 9.055, 22.811], [4.55, 3.838, 24.776], [9.802, 6.33, 23.005], [4.549, 1.396, 24.822], [9.802, 9.058, 22.809], [6.302, 7.802, 24.397], [1.687, 4.003, 16.156], [3.62, 4.46, 16.331], [2.801, 9.053, 22.811], [10.016, 2.988, 20.873], [7.928, 0.838, 19.543], [7.999, 5.099, 21.133], [2.577, 2.202, 16.599], [1.05, 5.212, 23.306], [9.802, 7.8, 24.392], [1.052, 3.838, 24.778], [1.051, 1.396, 24.824], [3.254, 2.11, 19.058], [2.801, 7.801, 24.398], [2.8, 1.079, 23.005], [2.088, 5.49, 14.55], [4.666, 0.64, 19.605], [9.801, 2.546, 24.405], [6.301, 2.545, 24.403], [0.773, 7.529, 15.094], [4.246, 2.966, 17.311], [8.05, 3.838, 24.779], [1.343, 2.197, 20.861], [2.8, 3.802, 22.822], [4.551, 10.12, 21.272], [5.56, 6.756, 19.351], [4.55, -0.037, 23.291], [1.046, 6.651, 24.827], [6.301, 1.079, 23.009], [9.046, 9.716, 16.774], [2.913, 3.404, 20.678], [8.051, 1.396, 24.825], [2.622, 8.581, 20.77], [0.979, 9.999, 21.07], [9.246, 9.644, 18.773], [0.841, 7.534, 20.466], [1.05, 9.091, 24.764], [0.818, 5.839, 19.242], [8.051, -0.034, 23.292], [6.337, 9.888, 19.458], [2.98, 6.375, 19.482], [6.04, 8.41, 20.813], [2.801, 2.545, 24.401], [10.333, 5.411, 16.144], [9.483, 0.214, 14.98], [1.32, 0.772, 18.933], [3.191, 7.588, 15.69], [4.291, 7.616, 21.295], [4.409, 5.848, 19.698], [2.557, 7.785, 13.363], [8.356, 10.361, 21.188], [5.697, 10.365, 15.189], [0.348, 0.879, 15.355], [7.352, 0.34, 17.036], [9.115, 6.6, 19.234], [0.766, 7.202, 17.61], [7.898, 7.79, 21.086], [4.926, 6.204, 12.405], [8.41, 5.304, 19.639], [7.231, 4.678, 18.936], [4.482, 4.425, 18.978], [10.493, 6.896, 16.323], [2.256, 6.988, 14.624], [4.794, 0.47, 17.421], [3.497, 9.62, 14.666], [9.678, 4.377, 19.431], [1.527, 4.335, 18.123], [0.339, 0.258, 16.851], [5.941, 0.728, 16.412]]}, "notes_on_the_results": {"known_limit": "Where our DFT code holds a lanthanide's 4f shell in the core, it uses pslibrary's PAW files with an added f projector. That projector was set by agreement with VASP, so a repeat in VASP isn't wholly independent. "}, "run_times": ["melt and quench of 2 cells with the learned potential PET-MAD, 64 runs (170 atoms): 2,519 to 5,143 s each on 4 vCPUs (AMD EPYC, Intel Xeon).", "r²SCAN relaxation in our DFT code, 127 runs (170 atoms): 147 to 1,183 s each on 16 vCPUs (AMD EPYC, Intel Xeon).", "HSE06 single point in our DFT code, 4 runs (170 atoms): 701 to 963 s each on 16 vCPUs (Intel Xeon).", "r²SCAN relaxation in our DFT code (170 atoms): 905 s on 16 vCPUs (Intel Xeon)."]}